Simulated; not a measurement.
{"formula": "KNpO3", "space_group": "Pnma", "property": "refractive index and optical absorption", "method": {"name": "r²SCAN by independent particles, moved to HSE06's gap, without excitons, local fields, phonons or spin–orbit coupling", "program": "dft", "known_error": "We have no test on magnets, and in our tests on 54 other crystals with direct gaps over 1.2 eV, it missed the refractive index measured below the gap by 3% on average."}, "notes": ["Spin–orbit coupling, which is left out, splits a partly filled f shell, and may change the gap and this spectrum markedly.", "The onsets share the error of HSE06's gap. We have no test on such magnets, and in our tests on four magnetic dioxides of actinides HSE06 missed the measured gap by 0.3 eV on average.", "The remaining notes are on the crystal's structure and ground state.", "A partly filled 5f shell has several states in r²SCAN, and a calculation can end in one that is up to 0.1 eV per atom above the lowest, with another gap and another ranking of the magnetic orders.", "The ground state's moments on neptunium are the spins alone, without the orbital moments that spin–orbit coupling brings. The real moments on neptunium, and their order, may be quite different, or they may vanish.", "r²SCAN puts the filled 5f levels of neptunium too high and the empty ones too low, so the real gap may be much wider than r²SCAN's, as it was by 1.5 to 2 eV in our tests of three dioxides.", "With spin–orbit coupling a gap in r²SCAN is usually too narrow, so it needn't be nearer the real one than the gap without.", "r²SCAN can choose the wrong magnetic order, or give one to a crystal that really has none."], "caution": "Some of these results are doubtful; see the notes after them.", "values": {"refractive_index_at_long_wavelengths": 2.12, "electronic_permittivity": 4.5, "refractive_index_at_589_nm": 2.26, "refractive_index_at_589_nm_by_polarisation": {"along a": 2.23, "along b": 2.31, "along c": 2.24}, "birefringence_at_long_wavelengths": 0.05, "birefringence_at_589_nm": 0.078, "abbe_number": null, "onset_of_direct_absorption_at_1_per_μm_eV": 2.76, "onset_above_band_gap_eV": 0.04, "onset_of_direct_absorption_at_10_per_μm_eV": 2.92, "direct_absorption_at_589_nm_per_μm": 0, "efficiency_of_an_ideal_solar_cell_0.5_μm_thick_by_direct_absorption_percent": 7.7}, "structure": {"cell": {"a": 6.075, "b": 8.58, "c": 6.084}, "sites": [["K", "4c", 0.0008, 0.25, 0.4991], ["Np", "4a", 0, 0, 0], ["O", "4c", 0.499, 0.25, 0.5218], ["O", "8d", 0.2376, 0.5123, 0.7693]], "relaxed_in": "r²SCAN", "starting_structure": "a calculated one from the Open Quantum Materials Database"}, "ground_state": {"method": "r²SCAN", "program": "dft", "energy_above_hull_meV_per_atom": 18, "magnetic_order": "ferromagnetic"}, "notes_on_the_results": {"notes": ["Every transition is moved up by 1.72 eV, which makes the least direct gap 2.72 eV, as in HSE06. That is also its band gap.", "The transition across r²SCAN's least direct gap, at Γ, is forbidden or nearly so: its Kane energy 2|p|²/m is under 0.01 eV. No transition at that point up to 3.0 eV higher has a mean Kane energy of 1 eV.", "Some polarisation reaches 1 per μm at 2.74 eV, and at 2.83 eV all of them do, a spread of 0.08 eV. By axis, it is first reached at 2.78 eV along a, 2.74 eV along b and 2.83 eV along c.", "Up to 10 eV, the mean ε₂, smoothed by 0.1 eV, has peaks of 3.9 at 3.1 eV, 2.6 at 5.5 eV and 5.7 at 7.4 eV.", "The mean index rises by 0.1877 from 656 to 486 nm, for an Abbe number of 6.7, which doesn't count, since the crystal absorbs at or near those wavelengths.", "Sunlight (AM1.5G) offers 3.8 mA/cm² above the band gap of 2.72 eV, of which a film 500 nm thick on a mirror, with no reflection at its front, absorbs 3.5. With only the radiative loss of a perfect absorber with that gap, a film's efficiency would be 7.7%. That is as uncertain as the absorption near the edge.", "The shift exceeds the gap that it corrects, so the strength of the absorption near the edge is uncertain. Where that absorption is strong, the index is uncertain too, even at long wavelengths. In a magnet one shift for all transitions is crude, and those within an ion's own shell, which colour many such crystals, are missing. With Np, spin–orbit coupling could lower the edge by anything from almost nothing to about 1.2 eV, and no value from this spectrum is corrected for that. If p, d or f levels of Np form a band edge, spin–orbit coupling mixes them, which can brighten a weak or forbidden transition, though not one that parity forbids, and can shrink the spread between polarisations. r²SCAN misplaces the f levels of Np, so the transitions from or to them are unreliable."]}, "run_times": {"this_property": ["HSE06 single point with band energies, 2 runs (20 atoms, 24 k-points, bands at 5 k-points, spin-polarised): 6.0 to 11 min each on 16 vCPUs (Intel Xeon).", "PBEsol+U single point, 3 runs (20 atoms, 8 k-points, spin-polarised): 18 to 93 s each on 4 vCPUs (Intel Xeon), summing to 2.4 min.", "PBEsol+U search for the lowest filling of the orbitals (20 atoms, 8 k-points, spin-polarised, light settings): 2.7 min on 4 vCPUs (Intel Xeon).", "r²SCAN single point with independent-particle optics, 2 runs (20 atoms, 144 k-points, spin-polarised): 1.8 min (1 k-point for the optics, 75 empty bands) and 11 min (114 empty bands, k·p interpolation between the k-points) on 16 vCPUs (Intel Xeon).", "Together these used 8.1 vCPU-hours."]}}